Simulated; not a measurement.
{"material": "amorphous Ge₃₄S₃₇Te₂₉", "family": "selector and phase-change alloys", "design": {"base": "Te", "second": "Ge", "second_percent": 34, "third": "S", "third_percent": 37, "fourth": null, "fourth_percent": 0}, "nominal_atomic_percent": {"Ge": 34.0, "S": 37.0, "Te": 29.0}, "method": "One cell of this glass, which learned potentials quenched from the melt and DFT then relaxed. One cell's values scatter about the glass's. The melts were cooled under a load, which was chosen to bring six trial glasses near their measured densities. So fast a quench leaves more disorder than a real glass has, and the composition may really crystallise or unmix. VASP then calculated the cells in r²SCAN+rVV10 at one k-point, without spin. A cell counts as relaxed if no force is over 0.15 eV/Å. A learned potential proposes how the ions follow a strain or a field, and directions in which it slides are pinned. That can leave one cell's modulus a fifth too high. The moduli are Voigt's averages, an upper bound. Neighbours are counted within 0.4 Å of the sum of their covalent radii but not across four-membered rings, and their means are over the atoms. The mean bond length averages each kind of bond's median. The formation energy is from the elements' crystals and molecules, whose runs had their own cutoff and k-meshes, with no correction. The electrons' responses are plain r²SCAN's. The spectrum is of independent electrons on a finer mesh, with the empty bands raised by HSE06's shift. Tauc's line is fitted where α is 100,000 to 400,000 per cm. The index is at 1550 nm, from that spectrum alone. The index leaves out the defects' absorption, below the Tauc gap or under 0.25 eV in r²SCAN. A nearly gapless cell's index can be a fifth from the others'.", "check_against_measurements": {"summary": "Against measurements on chalcogenide films and glasses, this method's mean error, and its root-mean-square error in a change, were: density 3% low and 4% (32 cases, and 1 with no value); Young's modulus 14% low and 20% (32 cases); index 7% high and 11% (18 cases); dielectric constant κ 4% high and 24% (8 cases, and 2 with no value); Tauc gap 22% low and 29% (27 cases). Over amorphous materials of all sorts, they were 1% high and 2% for 50 bond lengths, and 1% high and 13% for 53 coordination numbers. Between like materials the Tauc gap did no better than predicting no change. There were too few cases to judge dielectric constant κ. No formation energy or thermal conductivity was compared.", "properties": {"density": {"bar": "met", "least_change_taken_as_resolved": "10%"}, "Young's modulus": {"bar": "missed, with an error in a change of 20%, against a bar of 13% and 44% for predicting no change", "least_change_taken_as_resolved": "22%"}, "refractive index": {"bar": "missed, with an error in a change of 11%, against a bar of 3.5% and 22% for predicting no change", "least_change_taken_as_resolved": "13%"}, "mean bond length": {"bar": "missed, with an error in a change of 2.7% among films, against a bar of 2% and 22% for predicting no change", "least_change_taken_as_resolved": "4%"}, "mean coordination number": {"bar": "missed, with an error in a change of 13% (15% among films), against a bar of 10% and 69% for predicting no change", "least_change_taken_as_resolved": "17%"}}, "failed": {"Tauc gap, between like materials": "an error in a change of 29%, against a bar of 9% and 24% for predicting no change"}}, "atoms_in_the_cell": {"Ge": 34, "S": 37, "Te": 29}, "density_g_per_cm3": 4.112, "youngs_modulus_gpa": 22.638, "mean_coordination": 2.68, "mean_bond_length_angstrom": 2.415, "formation_energy_ev_per_atom": -0.136, "static_dielectric_constant": 12.736, "refractive_index": 2.92, "tauc_gap_ev": 1.152, "bulk_modulus_gpa": 14.577, "shear_modulus_gpa": 9.12, "electronic_dielectric_constant": 8.054, "hse06_gap_between_levels_at_gamma_ev": 1.18, "failures": [], "structure_from_the_learned_potential": {"cubic_cell_side_angstrom": 14.342, "positions_angstrom": {"Ge": [[2.194, 11.689, 9.705], [0.404, 10.624, 1.911], [0.781, 8.95, 13.313], [5.853, 2.025, 1.76], [10.924, 0.062, 10.098], [3.941, 10.054, 6.181], [1.501, 7.91, 7.46], [12.279, 3.201, 13.52], [5.156, 4.573, 4.041], [10.11, 7.383, 1.358], [8.813, 13.598, 12.811], [5.609, 1.205, 11.254], [5.433, 3.37, 14.114], [6.147, 10.256, 9.092], [13.27, 0.42, 10.911], [2.771, 5.76, 7.27], [8.122, 9.999, 2.122], [11.333, 9.936, 3.432], [0.606, 13.797, 3.281], [5.48, 12.494, 8.189], [13.761, 1.017, 5.975], [8.528, 4.918, 7.96], [2.817, 6.816, 10.553], [13.5, 2.246, 1.87], [11.49, 13.133, 4.835], [11.506, 3.137, 8.263], [11.406, 7.536, 9.733], [4.959, 4.865, 6.551], [7.149, 13.221, 1.643], [6.249, 1.958, 8.866], [10.993, 11.066, 11.251], [14.18, 11.943, 12.82], [7.807, 4.663, 1.843], [11.318, 4.364, 10.445]], "S": [[9.969, 5.134, 1.508], [1.9, 12.065, 2.776], [10.16, 10.943, 1.836], [6.415, 5.351, 0.195], [3.981, 13.313, 9.593], [12.767, 13.352, 2.993], [1.672, 9.002, 1.129], [1.513, 8.419, 9.66], [10.346, 11.982, 13.136], [9.718, 1.003, 11.753], [6.688, 11.174, 0.886], [1.384, 0.322, 5.203], [10.697, 7.791, 3.5], [13.277, 11.429, 0.463], [10.414, 1.217, 8.236], [10.71, 11.044, 5.295], [9.648, 5.993, 9.684], [4.69, 8.947, 7.966], [7.236, 5.436, 3.832], [4.973, 2.343, 3.775], [0.997, 0.999, 1.707], [12.732, 13.484, 6.634], [13.555, 9.809, 3.619], [1.714, 9.829, 6.315], [13.346, 2.675, 11.51], [11.773, 1.565, 0.6], [6.797, 2.592, 12.529], [5.29, 14.328, 1.08], [8.054, 2.468, 1.828], [13.201, 10.834, 11.109], [8.056, 8.115, 0.905], [4.525, 12.194, 6.161], [8.931, 14.106, 0.641], [2.501, 4.933, 9.355], [7.803, 3.447, 9.485], [13.607, 14.063, 12.972], [4.724, 2.774, 7.387]], "Te": [[4.81, 8.77, 4.081], [2.061, 6.662, 12.997], [7.325, 14.238, 7.679], [13.882, 4.543, 0.722], [3.072, 1.281, 11.724], [6.785, 6.607, 7.173], [14.058, 2.658, 8.002], [10.374, 4.364, 6.276], [8.484, 9.272, 8.625], [9.668, 0.578, 4.242], [5.506, 9.692, 11.581], [1.176, 4.563, 5.574], [1.601, 6.57, 3.696], [0.77, 13.972, 9.304], [10.116, 4.352, 12.741], [9.921, 8.672, 11.648], [9.968, 12.139, 9.181], [11.954, 9.033, 7.712], [7.431, 13.371, 4.212], [12.525, 2.583, 4.268], [3.73, 5.727, 2.135], [6.498, 13.098, 11.713], [11.798, 8.05, 13.831], [5.42, 7.061, 10.857], [2.961, 3.433, 13.441], [13.29, 6.042, 10.578], [13.527, 6.987, 6.641], [7.403, 9.575, 4.599], [2.316, 11.327, 12.488]]}}, "structure_relaxed_by_dft": {"cubic_cell_side_angstrom": 14.376, "positions_angstrom": {"Ge": [[2.136, 11.773, 9.677], [0.407, 10.673, 1.873], [0.757, 8.886, 13.353], [5.728, 2.037, 1.686], [10.99, 0.014, 10.16], [4.032, 10.067, 6.196], [1.537, 7.923, 7.459], [12.282, 3.238, 13.58], [5.119, 4.606, 4.036], [10.097, 7.38, 1.355], [8.84, 13.628, 12.871], [5.555, 1.128, 11.365], [5.328, 3.421, 14.069], [6.199, 10.295, 9.152], [13.333, 0.462, 10.92], [2.755, 5.762, 7.271], [8.151, 10.03, 2.185], [11.381, 9.983, 3.424], [0.599, 13.88, 3.243], [5.503, 12.498, 8.22], [13.787, 1.037, 6.003], [8.485, 4.863, 7.985], [2.912, 6.85, 10.533], [13.546, 2.324, 1.88], [11.533, 13.191, 4.816], [11.5, 3.092, 8.297], [11.426, 7.519, 9.685], [4.939, 4.882, 6.535], [7.175, 13.269, 1.707], [6.148, 1.965, 8.932], [10.985, 11.088, 11.267], [14.193, 11.978, 12.827], [7.748, 4.656, 1.813], [11.259, 4.346, 10.46]], "S": [[9.935, 5.121, 1.511], [1.903, 12.166, 2.659], [10.186, 10.987, 1.847], [6.358, 5.389, 0.191], [4.001, 13.297, 9.648], [12.789, 13.476, 2.944], [1.69, 9.043, 1.13], [1.567, 8.443, 9.672], [10.331, 11.961, 13.176], [9.808, 0.978, 11.835], [6.683, 11.199, 0.983], [1.372, 0.344, 5.188], [10.822, 7.805, 3.462], [13.269, 11.35, 0.402], [10.426, 1.168, 8.294], [10.758, 11.09, 5.295], [9.617, 5.987, 9.704], [4.723, 9.001, 8.026], [7.241, 5.397, 3.832], [4.877, 2.387, 3.716], [1.023, 1.093, 1.703], [12.783, 13.509, 6.634], [13.604, 10.028, 3.671], [1.793, 9.799, 6.259], [13.378, 2.714, 11.611], [11.812, 1.596, 0.634], [6.79, 2.529, 12.605], [5.281, 14.311, 1.103], [7.948, 2.455, 1.732], [13.209, 10.92, 11.079], [8.052, 8.152, 0.926], [4.549, 12.226, 6.187], [8.969, 14.119, 0.678], [2.509, 4.944, 9.378], [7.734, 3.452, 9.553], [13.624, 14.095, 12.998], [4.764, 2.752, 7.303]], "Te": [[4.933, 8.694, 4.161], [2.478, 6.871, 13.073], [7.328, 14.29, 7.759], [13.866, 4.641, 0.74], [3.22, 0.888, 12.461], [6.805, 6.574, 7.162], [14.08, 2.721, 8.009], [10.314, 4.286, 6.3], [8.532, 9.309, 8.649], [9.71, 0.617, 4.274], [5.59, 9.638, 11.638], [1.152, 4.565, 5.537], [1.555, 6.604, 3.694], [0.939, 14.22, 9.395], [10.104, 4.369, 12.778], [9.975, 8.65, 11.654], [9.934, 12.133, 9.198], [11.969, 9.04, 7.679], [7.445, 13.494, 4.283], [12.585, 2.641, 4.288], [3.714, 5.776, 2.153], [6.541, 13.076, 11.75], [11.794, 8.048, 13.866], [5.529, 7.036, 10.785], [2.965, 3.564, 13.01], [13.296, 5.957, 10.498], [13.574, 7.022, 6.608], [7.534, 9.464, 4.67], [2.276, 11.288, 12.485]]}}, "run_times": ["melt and quench on a learned NEP in LAMMPS, and an anneal on PET-MAD-S 1.6, 6 runs (100 atoms): 1,130 to 1,155 s each on 4 vCPUs (AMD EPYC).", "r²SCAN+rVV10 relaxation in VASP, 6 runs (100 atoms): 350 to 1,947 s each on 16 vCPUs (AMD EPYC, Intel Xeon).", "r²SCAN response to a field in VASP, 4 runs (100 atoms): 1,207 to 4,208 s each on 16 vCPUs (AMD EPYC, Intel Xeon).", "r²SCAN+rVV10 force constants in VASP, 4 runs (100 atoms): 527 to 999 s each on 16 vCPUs (AMD EPYC, Intel Xeon).", "r²SCAN+rVV10 elastic constants in VASP, 6 runs (100 atoms): 911 to 1,810 s each on 16 vCPUs (AMD EPYC).", "HSE06 levels in VASP, 4 runs (100 atoms): 166 to 259 s each on 16 vCPUs (AMD EPYC, Intel Xeon).", "r²SCAN optical spectrum in VASP, 4 runs (100 atoms): 457 to 793 s each on 16 vCPUs (AMD EPYC, Intel Xeon)."]}